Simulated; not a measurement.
{"formula": "ErNiBC", "space_group": "P4/nmm", "property": "Seebeck coefficient against doping and temperature", "of": {"carriers": "holes"}, "method": {"name": "Boltzmann equation at a constant relaxation time, on r²SCAN's bands with spin–orbit coupling", "program": "VASP 6.6.1 and BoltzTraP2 26.3.1", "known_error": "In our tests on six undoped semimetals at 300 K, it had the wrong sign in four, and missed the measured coefficients by 9 to 177 μV/K. In later tests with our DFT code on ScAs and WSi₂, whose bands overlap by over 1 eV, it had the right signs, and missed their small coefficients by up to 7 μV/K. Our only test on a doped crystal whose bands overlap by over 0.1 eV in r²SCAN was Cu₃SbSe₄, which is really a semiconductor, and there it missed measured coefficients by up to 340 μV/K."}, "notes": ["The bands are VASP's, with its own PAW files, since our DFT code can't give spin–orbit coupling with the PAW files that we made to hold 4f in the core. So their gap without the coupling can differ from the ground state's.", "Each mass is that of one parabolic band with as many holes and the same conductivity or Seebeck coefficient. Those are of the holes alone, and count the undoped crystal's own among them. The Seebeck mass is null where no such band was found.", "The values without an axis are for grains of all orientations side by side.", "While one sign of carrier conducts, the coefficient depends on how the relaxation time changes with energy, and not on its length. The second set of values has scattering in proportion to the density of states, which in doped crystals missed measurements by more, nearly always falling short, and sometimes had the wrong sign. Among undoped semimetals it had the measured sign in CoSi, NbP, NbAs, TaAs and ScAs, but on r²SCAN's bands not in Fe₂VAl.", "Doping only moves the Fermi level in the static crystal's bands, which is crude at 10²¹ per cm³. Phonon drag and polarons are left out, and whether the crystal can be so doped or so heated isn't calculated.", "The remaining notes are on the crystal's structure and ground state.", "Er is calculated as trivalent, with its 4f electrons held in the core, so their moment and levels are left out. Its PAW file is pslibrary's, regenerated with an added f projector that was set by agreement with VASP."], "caution": "Some of these results are doubtful; see the notes after them.", "structure": {"origin_choice": 2, "cell": {"a": 3.531, "c": 7.51}, "sites": [["Er", "2c", 0.25, 0.25, 0.336], ["Ni", "2a", 0.75, 0.25, 0], ["B", "2c", 0.25, 0.25, 0.8532], ["C", "2c", 0.25, 0.25, 0.6547]], "relaxed_in": "r²SCAN", "starting_structure": "a calculated one from the Open Quantum Materials Database"}, "values": {"net_doping_per_cm3": [1e+18, 1e+19, 1e+20, 1e+21], "seebeck_coefficient_microvolt_per_K": {"300 K": [-2, -2, -3, -4], "600 K": [-4, -4, -4, -6], "900 K": [-7, -7, -7, -8]}, "seebeck_coefficient_with_scattering_by_density_of_states_microvolt_per_K": {"300 K": [9, 9, 9, 5], "600 K": [18, 17, 17, 8], "900 K": [19, 19, 18, 8]}, "seebeck_coefficient_by_axis_microvolt_per_K": {"a": {"300 K": [0, 0, 0, -2], "600 K": [0, 0, 0, -2], "900 K": [-2, -2, -2, -1]}, "c": {"300 K": [-7, -7, -8, -9], "600 K": [-12, -12, -12, -16], "900 K": [-16, -16, -16, -22]}}, "conductivity_over_relaxation_time_1e18_per_ohm_m_s": {"300 K": [260, 260, 260, 250], "600 K": [250, 250, 250, 250], "900 K": [250, 250, 250, 240]}, "conductivity_over_relaxation_time_by_axis_1e18_per_ohm_m_s": {"a": {"300 K": [260, 260, 260, 250], "600 K": [250, 250, 250, 250], "900 K": [250, 250, 250, 250]}, "c": {"300 K": [260, 260, 260, 240], "600 K": [250, 250, 250, 230], "900 K": [250, 250, 240, 230]}}, "undoped_seebeck_coefficient_microvolt_per_K": {"300 K": -2, "600 K": -4, "900 K": -7}, "undoped_seebeck_coefficient_with_scattering_by_density_of_states_microvolt_per_K": {"300 K": 9, "600 K": 18, "900 K": 19}, "undoped_seebeck_coefficient_by_axis_microvolt_per_K": {"a": {"300 K": 0, "600 K": 0, "900 K": -2}, "c": {"300 K": -7, "600 K": -12, "900 K": -16}}, "undoped_conductivity_over_relaxation_time_1e18_per_ohm_m_s": {"300 K": 260, "600 K": 250, "900 K": 250}, "undoped_conductivity_over_relaxation_time_by_axis_1e18_per_ohm_m_s": {"a": {"300 K": 260, "600 K": 250, "900 K": 250}, "c": {"300 K": 260, "600 K": 250, "900 K": 250}}, "undoped_carriers_of_each_sign_per_cm3": {"300 K": 2.2e+21, "600 K": 2.3e+21, "900 K": 2.3e+21}, "fermi_level_below_the_valence_band_top_eV": {"300 K": [0.56, 0.57, 0.57, 0.65], "600 K": [0.57, 0.57, 0.58, 0.65], "900 K": [0.58, 0.58, 0.59, 0.65]}, "conductivity_mass_in_electron_masses": {"300 K": [0.39, 0.39, 0.39, 0.47], "600 K": [0.4, 0.4, 0.41, 0.48], "900 K": [0.43, 0.43, 0.44, 0.5]}, "seebeck_mass_in_electron_masses": {"300 K": [null, null, null, null], "600 K": [0.31, 0.31, 0.29, null], "900 K": [0.39, 0.39, 0.37, 0.26]}, "overlap_of_these_bands_eV": 1.23}, "ground_state": {"method": "r²SCAN", "program": "our DFT code", "energy_above_hull_meV_per_atom": 0, "magnetic_order_without_4f_moments": "none"}, "notes_on_the_results": {"notes": ["The undoped crystal's own electrons and holes change the coefficient by 10 μV/K or more up to 10²¹ per cm³ at 300 K, up to 10²¹ at 600 K and up to 10²¹ at 900 K, and the second set's often at heavier doping and lower temperature too. Those values, of which some even have their sign reversed, hang on the overlap, and on giving electrons and holes the same relaxation time. r²SCAN can close a real gap.", "The bands have an overlap of 1.23 eV, against an overlap of 1.16 eV without spin–orbit coupling. A narrow gap or an overlap can change much with the method, and these results with it. The 4f electrons of Er are held in the core. That leaves out their moments, which would scatter the carriers, and their levels, which may lie in the gap and trap them.", "Within 0.3 eV of their top, the valence bands have maxima at Γ (one valley) and at a point near k = (0.07, 0.07, 0.15) (8 valleys, 0.01 eV lower). Here k is in the reciprocal axes of the conventional cell. Valleys with a barrier of under 15 meV between them count as one.", "BoltzTraP2 interpolated the bands from 758 k-points that symmetry leaves distinct, and misses further points in and around the overlap by about 5 meV.", "If the real crystal has a gap, even HSE06 may leave it too narrow or closed, since the structure was relaxed without one, which can move the bonds that set it.", "The undoped values hang on the overlap, and the coefficient above all on the assumption that electrons and holes have the same relaxation time. At 300, 600 and 900 K the two sets disagree even in its sign, so the bands alone don't settle it.", "No doping that was calculated gives the coefficient the carriers' own sign, so they have no power factor."]}, "run_times": {"this_property": ["VASP, r²SCAN single point, 2 runs (8 atoms): 61 s (75 k-points, light settings) and 4.1 min (486 k-points) on 4 vCPUs (AMD EPYC).", "VASP, r²SCAN single point with band energies (8 atoms, 486 k-points, bands at 126 k-points): 7.1 min on 4 vCPUs (Intel Xeon).", "VASP, r²SCAN+SOC single point with band energies, 4 runs (8 atoms, 576 k-points): from 16 min (bands at 50 k-points) to 56 min (bands at 251 k-points) on 16 vCPUs, summing to 2.5 h.", "BoltzTraP2, band interpolation and Boltzmann transport (8 atoms, 24 bands, 758 irreducible k-points): 34 s on 4 vCPUs (AMD EPYC).", "BoltzTraP2, band interpolation and search for valleys (8 atoms, 24 bands, 758 irreducible k-points): 22 s on 4 vCPUs (AMD EPYC).", "Together these used 40 vCPU-hours."]}}